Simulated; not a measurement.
{"formula": "Ca2Fe2Si2N", "space_group": "C2/m", "property": "magnetic moments under pressure", "method": {"name": "r²SCAN, from cells of slightly less and more volume with the shape and atoms relaxed, at 0 K", "program": "dft", "known_error": "In our tests of r²SCAN on three strongly magnetic metals, the net moment's fall with pressure was within 12% of the measured one in two of them, but three times too small in YFe₂, and in 29 crystals whose d ln m/d ln V was 1 or more, another meta-GGA found no magnetic order in half, and typically differed by a factor of two in the rest."}, "notes": ["The remaining notes are on the crystal's structure and ground state.", "r²SCAN can give a metal moments that are too large, or that the real one lacks, and can choose the wrong order."], "caution": "The crystal's structure or ground state is in some doubt; see the notes after the results.", "structure": {"cell": {"a": 10.853, "b": 3.913, "c": 6.983, "beta": 130.63}, "sites": [["Ca", "4i", 0.4363, 0, 0.7131], ["Fe", "4i", 0.1974, 0, 0.0879], ["Si", "4i", 0.1496, 0, 0.7042], ["N", "2a", 0, 0, 0]], "relaxed_in": "r²SCAN", "starting_structure": "a calculated one, made by putting other elements into a structure from the Materials Project or the Crystallography Open Database and relaxing it with the learned potential PET-OMat"}, "values": {"log_moment_slope_with_log_volume": 1.54, "hydrostatic_bulk_modulus_GPa": 86.2}, "ground_state": {"method": "r²SCAN", "program": "dft", "energy_above_hull_meV_per_atom": 106, "magnetic_order": "antiferromagnetic"}, "notes_on_the_results": {"notes": ["With 2% less and more volume (steps of 0.02 in ln V), and the shape and atoms relaxed, in the same magnetic order, the pressure changes by +1.79 and −1.66 GPa, which is a bulk modulus of 86.2 GPa. Each 1% of volume changes a by 0.30%, b by 0.32% and c by 0.36%, and the angles too.", "The integral of the spin density's size, which is 0.77 μB per atom, changes by −3.26% when squeezed and by +2.91% when stretched, so d ln m/d ln V is 1.54.", "The remaining notes are on the crystal's structure and ground state.", "In its magnetic order, a distortion strains the crystal by up to 0.3% and shifts atoms by up to 0.01 Å, which is averaged out in the structure that is given."]}, "run_times": {"this_property": ["r²SCAN relaxation in a fixed cell, 11 runs (14 atoms, 486 k-points, spin-polarised): from 54 s (2 steps) to 2.4 min (5 steps) on 16 vCPUs, summing to 15 min."]}}